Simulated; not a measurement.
{"formula": "ZrVFe", "space_group": "Amm2", "property": "plasma frequency and Fermi velocity", "method": {"name": "r²SCAN", "program": "The DFT code and BoltzTraP2 26.3.1", "known_error": "In our tests on 28 metals, its plasma frequencies missed the measured ones by 13% in the median and were mostly too high, most of all in the magnets Fe and FeSn, at 1.7 and 2.6 times the measured."}, "notes": ["BoltzTraP2 interpolated the bands from 496 irreducible k-points. The sums over the Fermi surface are at 300 K, without spin–orbit coupling. The plasma frequency is Drude's, unscreened. All electrons are taken to have one mean free path λ, which isn't calculated. Correlations that make electrons heavier are left out.", "These are the figures of the magnetic order that is given, and can change much with that order.", "The remaining notes are on the crystal's structure and ground state.", "r²SCAN puts the magnetic metals Cr, Fe and Co too low in energy beside many of their compounds, so one that has been made can seem unstable, most of all where that element is among its competing phases.", "r²SCAN can give a metal moments that are too large, or that the real one lacks, and can choose the wrong order."], "values": {"plasma_frequency_eV": 2.38, "rms_fermi_velocity_1e5_m_per_s": 2.09, "resistivity_times_mean_free_path_1e-16_ohm_m2": 20.7, "lowest_plasma_frequency_eV": 2.36, "highest_plasma_frequency_eV": 2.4, "resistivity_times_mean_free_path_along_best_axis_1e-16_ohm_m2": 20.0, "resistivity_times_mean_free_path_along_worst_axis_1e-16_ohm_m2": 21.5, "spin_polarisation_of_current_percent": -34}, "structure": {"cell": {"a": 8.362, "b": 5.129, "c": 8.799}, "sites": [["Zr", "4c", 0.1904, 0, 0], ["Zr", "4c", 0.3172, 0, 0.3319], ["V", "4c", 0.2545, 0, 0.6652], ["V", "4d", 0, 0.2447, 0.2563], ["Fe", "2a", 0, 0, 0.5025], ["Fe", "2b", 0.5, 0, 0.8362], ["Fe", "4e", 0.5, 0.2446, 0.0811]], "relaxed_in": "r²SCAN", "starting_structure": "a calculated one from the Materials Project"}, "ground_state": {"method": "r²SCAN", "program": "dft", "energy_above_hull_meV_per_atom": 11, "magnetic_order": "ferrimagnetic"}, "notes_on_the_results": {"notes": ["The plasma frequency is 2.40 eV along a, 2.38 along c and 2.36 along b, with a root mean square of 2.38.", "The resistivity times λ is 20.0 × 10⁻¹⁶ Ω m² along c, 20.6 along a and 21.5 along b, with a harmonic mean of 20.7.", "The mean plasma frequency is 1.36 eV for the majority spin and 1.95 eV for the minority spin, which add in squares. In these sums the two spins have 0.51 and 0.26 states per eV and atom, with root-mean-square velocities of 1.47 and 2.94 × 10⁵ m/s. With one relaxation time, the current's spin polarisation is 34%, in favour of the minority spin.", "The remaining notes are on the crystal's structure and ground state.", "The crystal lies 11 meV per atom above another structure of this formula, one from Alexandria in space group Imma."]}, "run_times": {"this_property": ["r²SCAN single point with band energies, 5 runs (12 atoms, 500 k-points, spin-polarised): from 57 s (bands at 78 k-points) to 97 s (bands at 496 k-points) on 16 vCPUs (AMD EPYC), summing to 6.5 min.", "BoltzTraP2, band interpolation and Boltzmann transport, 3 runs (12 atoms, 19 bands): from 6 s (78 irreducible k-points) to 8 s (496 irreducible k-points) on 4 vCPUs (AMD EPYC), summing to 20 s.", "Together these used 1.8 vCPU-hours."]}}